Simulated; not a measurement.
{"material": "AgMg(110) on W-ended WC(0001) (tungsten carbide structure)", "family": "metal films on conducting carbides and nitrides", "design": {"metal": "AgMg(110)", "substrate": "WC(0001):W"}, "interface": "AgMg(110) on W-ended WC(0001) (tungsten carbide structure)", "metal_structure": "caesium chloride", "model": "A clean film on a clean face, at 0 K. It is strained to a common cell with at least six of its atoms to a layer, and never to a smaller one or a multiple of that, even where the two lattices match, so it usually meets the face at many different sites. The work of adhesion is the work to part them, or twice the metal's surface energy if that is less. The contact angle follows from it by the Young–Dupré equation.", "method": "r²SCAN+rVV10 with PAW at 450 eV, in the DFT code. The learned potential PET-MAD searched for the face's reconstruction and the film's placing, and DFT relaxed the lowest that it found, with the ceramic's lower half held and the film's outer layers rigid. There is no dipole correction. Each material's crystal and surface energy, and an insulator's band edges, were calculated once beforehand, and aren't among this design's timed runs.", "check_against_measurements": {"summary": "The work of adhesion was compared with published wetting, mostly read at second hand (Samsonov 1980, Xiao 1996, Nicholas 1998, Frage 2002, and others). Nearly all is of liquid drops, whose works were divided by 0.78, the median ratio of the liquids' measured tensions to the calculated surface energies. Only six pairs on these crystals were scored, too few for a verdict. Changes between Ag, Cu, Co and Ni on TiN were 0.89 J/m² off, against 1.68 for predicting none. The one change of substrate was 2.7 J/m² off, against a single doubtful angle for Co on ZrN, so the least change is supported only for a change of metal. On TiN and TiC, Ag, Cu, Co and Sn came out 0.5 to 1.2 J/m² too high. Pairs that reacted in the laboratory or were disputed were left out, though some are allowed here, such as Co on TiC. The angle was not scored, and the height is unchecked. Those six are all on the rock salt structure. Two that were found later, Cu on Mo₂C and Ag on Ti₂SnC, were missed by 0.1 and 0.2 J/m². The second was calculated to wet fully, so its value is just twice silver's surface energy. The other structures are unchecked, as are films of Sb, Bi and compounds.", "properties": {"work of adhesion": {"bar": "missed, with an error in a change of 1.30 J/m² where at most 0.45 was allowed, on 4 independent changes where 8 were needed", "least_change_taken_as_resolved": "1.5 J/m²"}}}, "warnings": ["The film is perfectly ordered, and none of its elements is let gather at a face. Its contact angle is only formal."], "caution": "Some of these results are doubtful; see the notes after them.", "work_of_adhesion_J_per_m2": 2.18, "work_to_part_J_per_m2": 3.06, "work_to_part_before_sides_relax_J_per_m2": 3.31, "work_to_part_by_PET_MAD_J_per_m2": 2.99, "given_back_as_sides_relax_J_per_m2": {"film": 0.24, "ceramic": 0.01}, "contact_angle_degrees": 0, "metal_surface_energy_J_per_m2": 1.09, "ceramic_surface_energy_mean_of_both_faces_J_per_m2": 5.39, "first_layer_above_highest_ceramic_atom_angstrom": 2.42, "first_layer_to_nearest_ceramic_atom": {"Ag–W": {"least_angstrom": 2.83, "mean_angstrom": 2.88, "film_atoms": 5, "film_atoms_near_the_least": 5, "near_means_within_angstrom": 0.35}, "Ag–C": {"least_angstrom": 3.7, "mean_angstrom": 3.74, "film_atoms": 5, "film_atoms_near_the_least": 5, "near_means_within_angstrom": 0.35}, "Mg–W": {"least_angstrom": 2.93, "mean_angstrom": 2.95, "film_atoms": 5, "film_atoms_near_the_least": 5, "near_means_within_angstrom": 0.35}, "Mg–C": {"least_angstrom": 3.82, "mean_angstrom": 3.85, "film_atoms": 5, "film_atoms_near_the_least": 5, "near_means_within_angstrom": 0.35}}, "in_the_top_angstrom_of_a_cell_of_the_bare_face": "1 W", "area_angstrom2": 73.2, "film_principal_strains": [0.0248, -0.0658], "angle_as_laid_between_film_shortest_in_plane_bond_and_face_shortest_repeat_degrees": 15.3, "k_mesh": [4, 3, 1], "crystals": ["AgMg is indexed in Pm-3m, with a = 3.288 Å, as DFT relaxed it. It started from the Crystallography Open Database's entry 1509456, which PET-MAD relaxed first."], "structure_relaxed_by_PET_MAD": {"cell_angstrom": [[5.813, 5.035, 0.0], [-8.72, 5.035, 0.0], [0.0, 0.0, 27.495]], "elements": ["W", "W", "W", "W", "W", "W", "W", "W", "W", "W", "C", "C", "C", "C", "C", "C", "C", "C", "C", "C", "W", "W", "W", "W", "W", "W", "W", "W", "W", "W", "C", "C", "C", "C", "C", "C", "C", "C", "C", "C", "W", "W", "W", "W", "W", "W", "W", "W", "W", "W", "C", "C", "C", "C", "C", "C", "C", "C", "C", "C", "Mg", "Mg", "Mg", "Mg", "Mg", "Ag", "Ag", "Ag", "Ag", "Ag", "Mg", "Mg", "Mg", "Mg", "Mg", "Ag", "Ag", "Ag", "Ag", "Ag", "Mg", "Mg", "Mg", "Mg", "Mg", "Ag", "Ag", "Ag", "Ag", "Ag", "Mg", "Mg", "Mg", "Mg", "Mg", "Ag", "Ag", "Ag", "Ag", "Ag"], "positions_angstrom": [[-5.832, 5.028, 12.282], [-4.368, 7.541, 12.3], [-4.364, 2.53, 12.293], [-2.908, 5.015, 12.301], [-1.448, 7.538, 12.288], [-1.432, 2.522, 12.293], [0.001, 5.043, 12.302], [0.009, -0.022, 12.293], [1.466, 2.526, 12.296], [2.912, 5.051, 12.29], [-5.817, 3.353, 10.895], [-4.363, 5.874, 10.899], [1.453, 5.874, 10.901], [-2.9, 3.35, 10.904], [-1.454, 5.865, 10.904], [-1.447, 0.841, 10.902], [0.002, 3.364, 10.901], [-2.913, 8.384, 10.899], [-7.274, 5.875, 10.901], [2.912, 3.363, 10.906], [-5.815, 5.035, 9.47], [-4.361, 7.551, 9.472], [-4.36, 2.517, 9.472], [-2.907, 5.033, 9.474], [-1.455, 7.549, 9.47], [-1.452, 2.518, 9.472], [0.001, 5.035, 9.471], [-0.001, -0.0, 9.471], [1.454, 2.519, 9.473], [2.908, 5.035, 9.472], [-5.813, 3.356, 8.089], [-4.36, 5.874, 8.089], [1.453, 5.874, 8.089], [-2.907, 3.356, 8.089], [-1.453, 5.874, 8.089], [-1.453, 0.839, 8.089], [0.0, 3.356, 8.089], [-2.907, 8.391, 8.089], [-7.267, 5.874, 8.089], [2.907, 3.356, 8.089], [-5.817, 5.036, 6.59], [-4.363, 7.553, 6.59], [1.45, 7.553, 6.59], [-2.91, 5.036, 6.59], [-1.456, 7.553, 6.59], [-1.456, 2.518, 6.59], [-0.003, 5.036, 6.59], [5.81, 5.036, 6.59], [1.45, 2.518, 6.59], [2.904, 5.036, 6.59], [-0.007, 8.392, 5.5], [-4.367, 5.874, 5.5], [1.447, 5.874, 5.5], [-2.913, 3.357, 5.5], [-1.46, 5.874, 5.5], [4.353, 5.874, 5.5], [-0.007, 3.357, 5.5], [-2.913, 8.392, 5.5], [-7.273, 5.874, 5.5], [2.9, 3.357, 5.5], [4.304, 10.854, 14.79], [-0.087, 8.406, 14.742], [-5.752, 8.528, 14.74], [-1.532, 10.977, 14.716], [2.99, 8.218, 14.763], [1.451, 5.957, 14.714], [1.358, 10.814, 14.684], [-4.267, 10.867, 14.701], [-2.898, 8.272, 14.725], [-2.862, 13.497, 14.761], [0.654, 5.173, 17.238], [1.324, 8.204, 17.368], [-3.403, 9.276, 17.229], [1.932, 11.272, 17.288], [-2.865, 12.224, 17.256], [-1.328, 7.298, 17.185], [-0.653, 10.209, 17.194], [-5.502, 11.214, 17.189], [-0.232, 13.189, 17.386], [3.913, 9.242, 17.205], [4.211, 10.725, 19.67], [-1.021, 8.712, 19.67], [-5.671, 9.718, 19.67], [-0.439, 11.732, 19.67], [3.63, 7.705, 19.67], [1.014, 6.698, 19.67], [1.595, 9.718, 19.67], [-3.055, 10.725, 19.67], [-3.637, 7.705, 19.67], [-2.474, 13.746, 19.67], [0.723, 5.187, 21.995], [1.305, 8.208, 21.995], [-3.346, 9.215, 21.995], [1.886, 11.229, 21.995], [-2.765, 12.236, 21.995], [-1.311, 7.201, 21.995], [-0.73, 10.222, 21.995], [-5.381, 11.229, 21.995], [-0.149, 13.243, 21.995], [3.921, 9.215, 21.995]]}, "structure_relaxed_by_DFT": {"cell_angstrom": [[5.813, 5.035, 0.0], [-8.72, 5.035, 0.0], [0.0, 0.0, 27.495]], "elements": ["W", "W", "W", "W", "W", "W", "W", "W", "W", "W", "C", "C", "C", "C", "C", "C", "C", "C", "C", "C", "W", "W", "W", "W", "W", "W", "W", "W", "W", "W", "C", "C", "C", "C", "C", "C", "C", "C", "C", "C", "W", "W", "W", "W", "W", "W", "W", "W", "W", "W", "C", "C", "C", "C", "C", "C", "C", "C", "C", "C", "Mg", "Mg", "Mg", "Mg", "Mg", "Ag", "Ag", "Ag", "Ag", "Ag", "Mg", "Mg", "Mg", "Mg", "Mg", "Ag", "Ag", "Ag", "Ag", "Ag", "Mg", "Mg", "Mg", "Mg", "Mg", "Ag", "Ag", "Ag", "Ag", "Ag", "Mg", "Mg", "Mg", "Mg", "Mg", "Ag", "Ag", "Ag", "Ag", "Ag"], "positions_angstrom": [[-5.836, 5.031, 12.265], [-4.374, 7.542, 12.283], [-4.364, 2.534, 12.27], [-2.898, 5.011, 12.274], [-1.443, 7.539, 12.265], [-1.433, 2.522, 12.274], [-0.008, 5.052, 12.284], [0.015, -0.021, 12.278], [1.469, 2.528, 12.276], [2.917, 5.05, 12.271], [-5.815, 3.357, 10.906], [-4.359, 5.872, 10.922], [1.456, 5.877, 10.921], [-2.899, 3.348, 10.915], [-1.456, 5.868, 10.914], [-1.443, 0.841, 10.921], [0.008, 3.365, 10.92], [-2.913, 8.381, 10.92], [-7.274, 5.878, 10.915], [2.913, 3.366, 10.919], [-5.814, 5.036, 9.462], [-4.36, 7.552, 9.466], [-4.359, 2.518, 9.463], [-2.906, 5.033, 9.465], [-1.454, 7.55, 9.462], [-1.45, 2.518, 9.465], [0.001, 5.035, 9.465], [-0.0, -0.001, 9.465], [1.454, 2.52, 9.466], [2.908, 5.036, 9.466], [-5.813, 3.356, 8.089], [-4.36, 5.874, 8.089], [1.453, 5.874, 8.089], [-2.907, 3.356, 8.089], [-1.453, 5.874, 8.089], [-1.453, 0.839, 8.089], [0.0, 3.356, 8.089], [-2.907, 8.391, 8.089], [-7.267, 5.874, 8.089], [2.907, 3.356, 8.089], [-5.817, 5.036, 6.59], [-4.363, 7.553, 6.59], [1.45, 7.553, 6.59], [-2.91, 5.036, 6.59], [-1.456, 7.553, 6.59], [-1.456, 2.518, 6.59], [-0.003, 5.036, 6.59], [5.81, 5.036, 6.59], [1.45, 2.518, 6.59], [2.904, 5.036, 6.59], [-0.007, 8.392, 5.5], [-4.367, 5.874, 5.5], [1.447, 5.874, 5.5], [-2.913, 3.357, 5.5], [-1.46, 5.874, 5.5], [4.353, 5.874, 5.5], [-0.007, 3.357, 5.5], [-2.913, 8.392, 5.5], [-7.273, 5.874, 5.5], [2.9, 3.357, 5.5], [4.31, 10.867, 14.795], [-0.082, 8.406, 14.74], [-5.734, 8.518, 14.757], [-1.512, 10.978, 14.736], [2.989, 8.242, 14.764], [1.454, 5.961, 14.651], [1.385, 10.79, 14.616], [-4.252, 10.892, 14.658], [-2.896, 8.275, 14.665], [-2.839, 13.501, 14.695], [0.614, 5.184, 17.172], [1.31, 8.213, 17.336], [-3.446, 9.291, 17.174], [1.895, 11.308, 17.204], [-2.918, 12.23, 17.201], [-1.354, 7.333, 17.189], [-0.68, 10.205, 17.225], [-5.542, 11.214, 17.134], [-0.306, 13.199, 17.375], [3.884, 9.266, 17.207], [4.199, 10.733, 19.621], [-1.033, 8.719, 19.621], [-5.684, 9.726, 19.621], [-0.452, 11.74, 19.621], [3.618, 7.712, 19.621], [1.002, 6.705, 19.622], [1.583, 9.726, 19.622], [-3.068, 10.733, 19.622], [-3.649, 7.712, 19.622], [-2.486, 13.754, 19.622], [0.711, 5.195, 21.946], [1.292, 8.216, 21.946], [-3.358, 9.223, 21.946], [1.874, 11.236, 21.946], [-2.777, 12.243, 21.946], [-1.324, 7.209, 21.946], [-0.742, 10.23, 21.946], [-5.393, 11.236, 21.946], [-0.161, 13.25, 21.946], [3.908, 9.223, 21.946]]}, "work_of_adhesion_is_capped": "The calculated work to part is larger than the metal's own work of cohesion, so the work of adhesion is the latter. The work to part is the interface's, and a margin of under about 0.1 J/m² doesn't settle which would break first.", "notes_on_the_results": {"warnings": ["The first layer's atoms have moved sideways against one another by 1.0 Å in rms, so that layer has turned or rearranged under the rest of the film, and the results are for that structure. In PET-MAD this placing takes 2.99 J/m² to part, against a median of 2.99 for all 16.", "Relaxed from where they part, the two sides would give 3.25 J/m². The work to part is less, since a side lies lower when it's relaxed as it was first made."]}, "run_times": ["search of a film's placings with PET-MAD (100 atoms): 107 s on 16 vCPUs (AMD EPYC).", "r²SCAN+rVV10 relaxation of a slab, 5 runs (40 to 100 atoms): 26 to 221 s each on 16 vCPUs (AMD EPYC, Intel Xeon)."]}